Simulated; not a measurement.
{"formula": "Sc2PdAu", "space_group": "P4/mmm", "property": "Bader charges", "method": {"name": "r²SCAN, with Bader's analysis of the density", "program": "our DFT code", "known_error": "In our tests on over 100 crystals, our DFT code's and VASP's mean charges of an element differed by 0.01 e in the median, and by about 0.3 e at most, in perchlorates, where our DFT code's match a calculation with all the electrons."}, "notes": ["A Bader charge is not an oxidation state: in a salt it's usually smaller, and in an alloy it also counts how the atoms share the space.", "Our own script averages the atoms' charges, and gives any maximum of the density on a bond between two like atoms of a non-metal or metalloid to those atoms.", "Electrons between the atoms, as in an electride, count as an atom's unless the density has a maximum there.", "The values leave out spin–orbit coupling."], "values": {"mean_charges_e": {"Sc": 1.63, "Pd": -1.62, "Au": -1.64}, "mean_basin_volumes_Å3": {"Sc": 10.9, "Pd": 25.3, "Au": 27.3}}, "structure": {"cell": {"a": 3.338, "c": 6.688}, "sites": [["Sc", "2g", 0, 0, 0.2428], ["Pd", "1c", 0.5, 0.5, 0], ["Au", "1d", 0.5, 0.5, 0.5]], "relaxed_in": "r²SCAN", "starting_structure": "a calculated one from the Alexandria database"}, "ground_state": {"method": "r²SCAN", "program": "our DFT code", "energy_above_hull_meV_per_atom": 8, "magnetic_order": "none"}, "run_times": {"this_property": ["Our DFT code, r²SCAN single point with Bader charges (4 atoms, 2,744 k-points): 18 s on 4 vCPUs (AMD EPYC)."]}}